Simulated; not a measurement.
{"formula": "Mg3Pd4Ga4", "space_group": "Immm", "property": "orbital make-up of the electronic states", "method": {"name": "r²SCAN, with Löwdin's projections of the states", "program": "our DFT code", "known_error": "In our tests on 61 crystals, our DFT code and VASP agreed within 0.05 eV on a centre and 1 point on a share nine times in ten, but another choice of orbitals often changes a share by 10 to 60% of itself, and typically moves a centre by 0.1 eV, or by 0.3 for an early metal's d and 0.7 for a metal's p."}, "notes": ["Our DFT code projects the states on free atoms' orbitals, made orthogonal by Löwdin's method, and our own script averages over energy, so counts and shares are approximate.", "A shell's centre is the mean energy of the middle 80% of its filled states, over all its element's atoms, and its marks are the means around their 10% and 90% points. Its count includes its share of the bonds, so a formally empty shell has one too.", "Energies are from the Fermi level, and states are counted down to −12 eV, or −17 for Ga 4s and Ga 4p. A shell may have gaps between its marks, so its centre is a mean and needn't be a level. Weight in a distant band can pull a mark far out, and the centre too.", "Densities of states are of both spins, and are converged to about 5%, except beside narrow peaks and in dips. Those at the Fermi level are averaged over about 0.1 eV, so beside a steep edge they take in its tail.", "The rest of the states lies in shells that aren't named, such as most elements' outer s, or in no orbital, as between the atoms. Most metals' empty p shells aren't projected on, so their neighbours' counts and shares take in part of that weight."], "structure": {"cell": {"a": 3.172, "b": 7.9, "c": 14.67}, "sites": [["Mg", "2a", 0, 0, 0], ["Mg", "4j", 0.5, 0, 0.3982], ["Pd", "4h", 0, 0.2121, 0.5], ["Pd", "4i", 0, 0, 0.2467], ["Ga", "8l", 0, 0.2991, 0.3354]], "relaxed_in": "r²SCAN", "starting_structure": "a calculated one from the Alexandria database"}, "values": {"filled_shells": {"Pd 4d": {"electrons_per_atom": 9.4, "centre_eV": -3.56, "lower_mark_eV": -4.9, "upper_mark_eV": -2.3}, "Ga 4s": {"electrons_per_atom": 1.3, "centre_eV": -6.23, "lower_mark_eV": -9.1, "upper_mark_eV": -1.4}, "Ga 4p": {"electrons_per_atom": 2.3, "centre_eV": -3.38, "lower_mark_eV": -7.3, "upper_mark_eV": -0.5}}, "states_at_the_fermi_level_per_eV_per_atom": 0.31, "mean_states_per_eV_per_atom_in_ranges_from_the_fermi_level": {"−1.5 to 0 eV": 0.37, "−0.3 to 0 eV": 0.35, "0 to 0.3 eV": 0.31, "0 to 1.5 eV": 0.3}, "shares_at_the_fermi_level_percent": {"Ga 4p": 48, "Pd 4d": 18, "Ga 4s": 11, "the rest": 23}, "states_at_the_fermi_level_per_eV_per_atom_of_its_element": {"Pd 4d": 0.15, "Ga 4s": 0.096, "Ga 4p": 0.41}}, "ground_state": {"method": "r²SCAN", "program": "our DFT code", "energy_above_hull_meV_per_atom": 78, "magnetic_order": "none"}, "notes_on_the_results": {"notes": ["Within 1.5 eV of the Fermi level the density of states, per eV and atom and averaged over about 0.1 eV, is highest (0.45) at −0.80 eV. Within 1.5 eV of the Fermi level it is lowest (0.22) at the upper end of that range."]}, "run_times": {"this_property": ["Our DFT code, r²SCAN single point with density of states (11 atoms, 11×11×11 k-mesh, 21×21×21 k-mesh for the density of states): 95 s on 16 vCPUs (AMD EPYC)."]}}